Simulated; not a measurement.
{"formula": "Rb4PbU3S12", "space_group": "Im-3m", "property": "Bader charges", "method": {"name": "r²SCAN+rVV10, with Bader's analysis of the density", "program": "our DFT code", "known_error": "In our tests on over 100 crystals, our DFT code's and VASP's mean charges of an element differed by 0.01 e in the median, and by about 0.3 e at most, in perchlorates, where our DFT code's match a calculation with all the electrons."}, "notes": ["Sites are numbered by element in the order of the structure's list, and are given only where an element's atoms differ by 0.05 e or more.", "A Bader charge is not an oxidation state: in a salt it's usually smaller, and in an alloy it also counts how the atoms share the space.", "Our own script averages the atoms' charges, and gives any maximum of the density on a bond between two like atoms of a non-metal or metalloid to those atoms.", "The values leave out spin–orbit coupling.", "The remaining notes are on the crystal's structure and ground state.", "The ground state's two gaps alone don't show whether spin–orbit coupling has inverted the bands.", "Without spin–orbit coupling, the gap in r²SCAN+rVV10 of a compound of Pb, Bi or Po can be far wider than the real one, as it is in PbTe and Bi₂Te₃.", "With spin–orbit coupling a gap in r²SCAN+rVV10 is usually too narrow, unless the bands are inverted, so it needn't be nearer the real one than the gap without."], "structure": {"cell": {"a": 10.413}, "sites": [["Rb", "8c", 0.25, 0.25, 0.25], ["Pb", "2a", 0, 0, 0], ["U", "6b", 0, 0.5, 0.5], ["S", "12d", 0.25, 0, 0.5], ["S", "12e", 0.2671, 0, 0]], "relaxed_in": "r²SCAN+rVV10", "starting_structure": "a calculated one from the Alexandria database"}, "values": {"mean_charges_e": {"Rb": 0.85, "Pb": 1.15, "U": 2.15, "S": -0.92}, "charges_of_unlike_sites_e": {"S1": -0.96, "S2": -0.88}, "mean_basin_volumes_Å3": {"Rb": 28.3, "Pb": 21.7, "U": 17.4, "S": 31.5}}, "ground_state": {"method": "r²SCAN+rVV10", "program": "our DFT code", "energy_above_hull_meV_per_atom": 68, "magnetic_order": "none"}, "run_times": {"this_property": ["Our DFT code, r²SCAN+rVV10 single point with Bader charges (20 atoms, 4×4×4 k-mesh): 1.8 min on 4 vCPUs (Intel Xeon)."]}}